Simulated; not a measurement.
{"formula": "AgAl5", "space_group": "P4/mmm", "property": "Bader charges", "method": {"name": "r²SCAN, with Bader's analysis of the density", "program": "our DFT code", "known_error": "In our tests on over 100 crystals, our DFT code's and VASP's mean charges of an element differed by 0.01 e in the median, and by about 0.3 e at most, in perchlorates, where our DFT code's match a calculation with all the electrons."}, "notes": ["Sites are numbered by element in the order of the structure's list, and are given only where an element's atoms differ by 0.05 e or more.", "A Bader charge is not an oxidation state: in a salt it's usually smaller, and in an alloy it also counts how the atoms share the space.", "Our own script averages the atoms' charges, and gives any maximum of the density on a bond between two like atoms of a non-metal or metalloid to those atoms.", "Electrons between the atoms, as in an electride, count as an atom's unless the density has a maximum there."], "caution": "The crystal's structure or ground state is in some doubt; see the notes after the results.", "structure": {"cell": {"a": 2.868, "c": 11.779}, "sites": [["Ag", "1a", 0, 0, 0], ["Al", "1d", 0.5, 0.5, 0.5], ["Al", "2g", 0, 0, 0.3348], ["Al", "2h", 0.5, 0.5, 0.1686]], "relaxed_in": "r²SCAN", "starting_structure": "a calculated one from the Alexandria database"}, "values": {"mean_charges_e": {"Ag": -0.76, "Al": 0.15}, "charges_of_unlike_sites_e": {"Al1": -0.01, "Al2": 0.09, "Al3": 0.3}, "mean_basin_volumes_Å3": {"Ag": 20.0, "Al": 15.4}}, "ground_state": {"method": "r²SCAN", "program": "our DFT code", "energy_above_hull_meV_per_atom": 28, "magnetic_order": "none"}, "notes_on_the_results": {"notes": ["The remaining notes are on the crystal's structure and ground state.", "Another structure of this formula, one from Alexandria in space group P-3m1, lies 12 meV per atom below the crystal."]}, "run_times": {"this_property": ["Our DFT code, r²SCAN single point with Bader charges (6 atoms, 864 k-points): 23 s on 4 vCPUs (Intel Xeon)."]}}